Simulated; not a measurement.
{"formula": "ScCo2", "space_group": "Fd-3m", "property": "the formation energy and the cohesive energy", "method": {"name": "the RPA on formation and cohesion, starting from the crystal as relaxed in r²SCAN", "program": "VASP 6.6.1", "as_run": ["VASP calculated the energy by the RPA, with exact exchange, on r²SCAN's orbitals, for the structure that r²SCAN relaxed, and moved no atom."], "by_quantity": ["formation energy: RPA; from ferromagnetic hcp Co", "cohesive energy: RPA"], "in_general": "Exact exchange plus correlation in the random-phase approximation (RPA), on r²SCAN's orbitals, for the relaxed crystal, its elements and most free atoms, without vibrations. It takes metals and magnets. In our tests it missed 41 measured formation enthalpies by 0.05 eV per atom on average, and r²SCAN by 0.07. Twelve light insulators' cohesive energies were 0.1 to 0.4 eV per atom below the measurements in Goldzak et al. (2022). VASP gives the exchange and correlation energies. In a second check, our DFT code repeats them for the crystal and most elements, but no free atom. Our own scripts combine and extrapolate runs with several cutoffs, k-meshes, boxes and frozen cores.", "caveats": ["In our two tests on magnetic alloys the RPA was no surer than r²SCAN: both came within 0.02 eV per atom of CoPt's measured formation enthalpy, and bound FePt about 0.1 too strongly.", "The error is judged from the changes with the k-mesh and from tests against a second program. The cohesive energy's error also has an allowance for the free atoms, which is largest, and partly a guess, for an open d shell. Both errors leave out the RPA's own error.", "The RPA's orbitals, r²SCAN's and not PBEsol's, were chosen here partly because they matched measured energies and volumes slightly better, in tests that may have included this crystal."]}, "notes": ["VASP calculated the energy by the RPA, with exact exchange, on r²SCAN's orbitals, for the structure that r²SCAN relaxed, and moved no atom.", "In our two tests on magnetic alloys the RPA was no surer than r²SCAN: both came within 0.02 eV per atom of CoPt's measured formation enthalpy, and bound FePt about 0.1 too strongly.", "The energy of ScCo₂ is raised by an estimated 0.05 eV per atom, in step with its pure elements' when their magnetism is taken from PBEsol's orbitals, which give truer moments.", "Each code has its own such shift, which cancels in a formation energy as far as the atoms keep their elements' moments.", "The error is judged from the changes with the k-mesh and from tests against a second program. The cohesive energy's error also has an allowance for the free atoms, which is largest, and partly a guess, for an open d shell. Both errors leave out the RPA's own error. The calculations went as far as 64 k-points for ScCo₂, with reduced cutoffs on the finest mesh."], "structure": {"origin_choice": 2, "cell": {"a": 6.897}, "sites": [["Sc", "8a", 0.125, 0.125, 0.125], ["Co", "16d", 0.5, 0.5, 0.5]], "relaxed_in": "r²SCAN", "starting_structure": "a measured one from the Crystallography Open Database"}, "values": {"formation_energy_by_the_RPA_in_eV_per_atom": "-0.29 (from ferromagnetic hcp Co)", "cohesive_energy_by_the_RPA_in_eV_per_atom": 4.42}, "notes_on_the_results": {"notes": ["Formation energy by the RPA: −0.29 ± 0.06 eV per atom, from hcp Sc (space group P6_3/mmc) and ferromagnetic hcp Co (space group P6_3/mmc), whose energies were found beforehand. r²SCAN makes the moments of metallic Co too large, so the magnetic part of its energy is the RPA's on PBEsol's orbitals, which in VASP raises the metal's energy by 0.09 eV for each Co atom. Solid Sc and Co are as r²SCAN+rVV10 relaxed them.", "r²SCAN itself gives a formation energy of −0.275 eV per atom, from ferromagnetic fcc Co (space group Fm-3m, lower in r²SCAN than its usual form).", "Cohesive energy by the RPA: 4.42 ± 0.42 eV per atom, from free atoms, without zero-point motion. For comparison, it gives 3.9 ± 0.3 for hcp Sc and 4.2 ± 0.6 for ferromagnetic hcp Co, in eV per atom.", "r²SCAN itself gives a cohesive energy of 4.77 eV per atom. On the same structure as the RPA, exact exchange alone gives −4.4 eV per atom, so that without correlation the crystal wouldn't be bound.", "ScCo₂ was run with spin, in the magnetic order that it was relaxed in, and r²SCAN's orbitals give it up to 1.6 μB on an atom."], "on_the_method": {"uncertainty_of_the_calculation": {"formation energy": "0.06 eV per atom", "cohesive energy": "0.42 eV per atom"}}}, "run_times": {"this_calculation": ["Choice of k-meshes: 2 s on 4 vCPUs (AMD EPYC).", "VASP, r²SCAN ground state, 2 runs (6 atoms, spin-polarised): 31 s (3×3×3 k-mesh) and 3.6 min (12×12×12 k-mesh) on 16 vCPUs (AMD EPYC).", "VASP, RPA@r²SCAN total energy with its ground state (6 atoms, 3×3×3 k-mesh, 460 eV cutoff, all bands, 307 eV response cutoff, spin-polarised): 44 min on 32 vCPUs (AMD EPYC).", "VASP, RPA@r²SCAN total energy at reduced cutoffs with its ground state, 2 runs (6 atoms, 380 eV cutoff, bands to 220 eV, 150 eV response cutoff, spin-polarised): 5.7 min (3×3×3 k-mesh) and 9.4 min (32 k-points) on 16 vCPUs (AMD EPYC).", "VASP, RPA@r²SCAN total energy at reduced cutoffs with its ground state (6 atoms, 4×4×4 k-mesh, 380 eV cutoff, bands to 220 eV, 150 eV response cutoff, spin-polarised): 13 min on 32 vCPUs (AMD EPYC).", "Together these used 35 vCPU-hours."]}}